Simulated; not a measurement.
{"step": "SiI2CH3* → SiICH3* + I*", "face": "Mo₃Si(110)", "about": "Part of a network of reactions for the thermal atomic layer deposition of Mo3Si on itself. The slab was cut from the crystal at rev-vdW-DF2's lattice (a = 4.891 Å), and is 6.7 Å thick, with its lowest 44% of atoms held and Si outermost. In rev-vdW-DF2 it had the lowest surface energy of 15 endings of 5 low-index faces that aren't polar, each in its smallest cell, at chemical potentials midway between those of the film's equilibria with its two neighbouring solids. In rev-vdW-DF2's tests of this slab with Cl, CO and an adatom, a finer k-mesh than the energies' moved an energy of adsorption by up to 0.008 eV (0.5%), a wider cell (where the site was the same) by 0.005 eV (0.3%), and more held layers by 0.05 eV (3.1%), where the percentages are of those energies' mean size.", "method": "Plane-wave PAW DFT in our DFT code. rev-vdW-DF2 made the structures and vibrations, from starts that learned potentials proposed, and r²SCAN+rVV10, optB88-vdW and RPBE are single points on those structures. optB88-vdW is close kin to rev-vdW-DF2, so their agreement shows little, and RPBE has no dispersion, so it binds large fragments too weakly. A star marks what is adsorbed. Each fragment is alone in its cell on a clean face, where a film that grows is crowded and rough. Energies are electronic, with no zero-point energy unless they say so. The slab is Mo48Si24, with its lowest 32 atoms held, in a cell of 1.35 nm² by 25 Å, with a dipole correction. Its k-mesh is 2×2 shifted for structures and 3×3 shifted for energies, which are extrapolated from a Gaussian smearing of 0.2 eV. Each energy had a search for lower electronic states. rev-vdW-DF2's also tested for a magnet, and the other methods have spin only where it found one. Wavenumbers are with the slab held still, so by the reduced mass the stretch of a bond to one of its atoms is too low, by up to about half where that atom is much the lighter. Reactants and products are each at their lowest found, and apart, from runs that aren't among those timed here. Atoms count as bonded within 1.22 times the sum of their covalent radii plus 0.1 Å, and hollows of different stacking aren't told apart.", "search": "The learned potential PET-MAD began 18 scans and 40 guesses with the bonds half made, and refined the lowest, which it also tried at 24 other places. Another learned potential climbed from 32 copies of the lowest tops. DFT tried 3 of the lowest paths, and a lower one may exist. Moves between sites and conformers are taken to be faster than the step. One calculator jumped between all these structures, which is the likely cause of any warning on its trajectory's energy.", "known_errors": ["Against 15 barriers of small molecules on Ru, Rh, Ir and NiAl, derived from measurements (three are those of functionals that match molecular beams, one of them RPBE), the mean absolute error was 0.41 eV (46% of the mean size) in rev-vdW-DF2, 0.50 (55%) in r²SCAN+rVV10, 0.35 (39%) in optB88-vdW and 0.16 (18%) in RPBE. On average rev-vdW-DF2 put the 7 from the gas 0.56 eV (77%) too low, the 5 splittings on the surface 0.29 eV (31%) too low and the 3 recombinations 0.28 eV (22%) too high. In rev-vdW-DF2, 29 differences between them of over 0.2 eV (0.87 on average) were 58% off, and 86% had the right sign. So rev-vdW-DF2 missed our pass mark (0.2 eV and 25%, with differences under 50% off and 85% right in sign). RPBE met it. Trends between faces are barely tested. No measured case had a halogen, a precursor or a large ligand, or was on Mo or a silicide.", "A random 162 steps were searched again on PET-MAD alone, about three times as hard and from another seed. In rev-vdW-DF2 its top was over 0.1 eV lower (about 14% of a typical barrier) in 24, and that much higher in 11. Only 10 of the lower ones were converged saddles that lead to the products, and those were at most 0.5 eV lower.", "As a test of the program alone, VASP made r²SCAN+rVV10 single points on the same structures for 1099 steps of smaller fragments without spin. Its barriers differed from our DFT code's by a mean 0.004 eV (0.6% of their mean size), and by at most 0.03."], "outcome": "The top is a saddle that was converged on DFT's forces, with a negative curvature along its mode. DFT relaxations from its two sides gave the structures before and after it. Those could stop at 0.05 eV/Å, so either may be a shelf and no true minimum.", "top_above_the_reactants_eV": {"rev-vdW-DF2": 0.18, "r²SCAN+rVV10": 0.2, "optB88-vdW": 0.18, "RPBE": 0.2, "range": "0.02 eV, 11% of their mean size (0.02 eV without RPBE)"}, "reaction_energy_eV": {"rev-vdW-DF2": 0.01, "r²SCAN+rVV10": -0.02, "optB88-vdW": 0.03, "RPBE": -0.05, "range": "0.08 eV, of values near zero (0.05 eV without RPBE)", "signs": "too near zero to tell"}, "rates": {"about": "By transition-state theory, at kT/h over the highest in free energy of the top and the two sides, with no tunnelling, diffusion or count of equivalent paths. Where two fragments meet, a constant is per site, and is to be multiplied by both coverages. The adsorbate's atoms vibrate harmonically on a rigid slab, with imaginary modes and those under 50 cm⁻¹ raised to that, which understates the entropy of what is loosely bound.", "°C": [200, 300, 400], "forward": {"rev-vdW-DF2_zero_point_change_to_the_top_eV": -0.02, "rev-vdW-DF2_prefactor_over_the_top_at_300_°C_per_s": "7.0e+12", "log10_rate_constant_per_s": {"rev-vdW-DF2": [11.0, 11.4, 11.6], "r²SCAN+rVV10": [10.9, 11.2, 11.5], "optB88-vdW": [11.0, 11.4, 11.6], "RPBE": [10.9, 11.2, 11.5], "range": [0.1, 0.2, 0.1], "range_without_RPBE": [0.1, 0.2, 0.1]}}, "backward": {"rev-vdW-DF2_zero_point_change_to_the_top_eV": -0.01, "rev-vdW-DF2_prefactor_over_the_top_at_300_°C_per_s": "3.7e+12", "log10_rate_constant_per_s": {"rev-vdW-DF2": [10.9, 11.2, 11.4], "r²SCAN+rVV10": [10.3, 10.7, 11.0], "optB88-vdW": [11.1, 11.4, 11.6], "RPBE": [10.1, 10.5, 10.8], "range": [1.0, 0.9, 0.8], "range_without_RPBE": [0.8, 0.7, 0.6]}}}, "in_rev-vdW-DF2": {"apart": {"SiI2CH3*": "Si to 1 Mo; I to 1 Mo (×2)", "SiICH3*": "Si to 1 Mo and 1 Si; I to 1 Mo", "I*": "I to 1 Mo and 1 Si"}, "along_the_path": {"before": {"eV_against_the_top_on_the_structures_mesh": -0.18, "parting_Si5–I6_Å": 2.69, "bonded": "Si to 1 Mo; I to 1 Mo (×2)"}, "top": {"eV_against_the_top_on_the_structures_mesh": 0.0, "parting_Si5–I6_Å": 3.33, "bonded": "Si to 1 Mo and 1 Si; I to 1 Mo (×2)"}, "after": {"eV_against_the_top_on_the_structures_mesh": -0.05, "parting_Si5–I6_Å": 4.0, "bonded": "Si to 1 Mo and 1 Si; I to 1 Mo (×2)"}}, "at_the_top": {"bonds_to_the_slab_Å": {"Si5–Mo(s)": [2.42], "Si5–Si(s)": [2.73], "I6–Mo(s)": [2.91], "I7–Mo(s)": [2.96]}, "own_bonds_Å": {"C1–H2": 1.1, "C1–H3": 1.1, "C1–H4": 1.1, "C1–Si5": 1.88, "Si5–I7": 2.61}, "bader_charge_e": -0.35, "bader_charges_e": {"C1": -0.73, "H2": 0.04, "H3": 0.04, "H4": 0.04, "Si5": 1.08, "I6": -0.41, "I7": -0.4}, "work_function_eV": {"clean": 4.7, "with_it": 4.58}, "d_band_centre_of_the_bonded_atoms_when_clean_eV": -0.28, "largest_move_of_a_slab_atom_Å": 0.14, "wavenumbers_cm-1": "86i 28 42 44 59 89 99 109 122 140 207 302 675 708 753 1206 1385 1388 2939 3025 3034", "structure_Å": "C1 0.00 0.00 3.36; H2 0.07 -0.72 4.19; H3 1.00 0.39 3.13; H4 -0.65 0.83 3.66; Si5 -0.65 -0.84 1.80; I6 0.31 -3.97 2.39; I7 -3.11 -1.43 2.47; Mo(s) -0.04 -1.01 -0.53; Si(s) -1.64 0.98 0.03; Mo(s) 0.79 -4.06 -0.47; Mo(s) -3.20 -1.26 -0.48"}}, "run_times": ["a search for a fragment's poses with the learned potential PET-MAD (79 atoms): 204 s on 16 vCPUs (AMD EPYC).", "a search for a step's saddles with the learned potential PET-MAD (79 atoms): 310 s on 16 vCPUs (AMD EPYC).", "rev-vdW-DF2 search for a saddle and its ends in our DFT code, with the learned potential PET-MAD choosing the steps, 2 runs (79 atoms): 262 to 409 s each on 16 vCPUs (AMD EPYC).", "rev-vdW-DF2 relaxation of a slab in our DFT code (72 atoms): 31 s on 16 vCPUs (AMD EPYC).", "rev-vdW-DF2 single point on a slab in our DFT code, with a search for lower electronic states, 3 runs (72 to 79 atoms): 15 to 236 s each on 16 vCPUs (AMD EPYC).", "r²SCAN+rVV10 single point on a slab in our DFT code, with a search for lower electronic states, 2 runs (72 to 79 atoms): 108 to 174 s each on 16 vCPUs (AMD EPYC).", "optB88-vdW single point on a slab in our DFT code, with a search for lower electronic states, 2 runs (72 to 79 atoms): 40 to 43 s each on 16 vCPUs (AMD EPYC).", "RPBE single point on a slab in our DFT code, with a search for lower electronic states, 2 runs (72 to 79 atoms): 35 to 43 s each on 16 vCPUs (AMD EPYC).", "searches for saddles and their ends with a learned potential, and not DFT (79 atoms): 18 s on one shared H100.", "rev-vdW-DF2 force constants of an adsorbate by finite differences in our DFT code, 2 runs (79 atoms): 274 to 356 s each on 16 vCPUs (AMD EPYC)."]}